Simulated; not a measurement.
{"reaction": "[TaO(OH)₃(H₂O)₂] + HSO₃⁻ + H⁺ ⇌ [Ta(SO₃)(OH)₃(H₂O)] + 2 H₂O", "what": "Exchange of hydroxide, oxide or water for HSO₃⁻, and a proton, to give Ta(V) with 1 × sulfite, at a net charge of 0", "ligand": {"name": "sulfite", "as_a_neutral_molecule": "H₂SO₃", "SMILES_without_its_movable_protons,_and_with_its_donors_numbered": "[O-:1][S:4]([O-:2])=[O:3]"}, "about": "An equilibrium in water at 25 °C and infinite dilution, of the sort that decides what wet etches, cleans and polishes dissolve and keep in solution. A complex here has one central atom, and is given in its lowest form found, with whatever number of bound waters that has. Ions and ligands are crossed to fill series, so many of these species would really precipitate, polymerise or react further, or form too slowly to be seen, and none of that is considered.", "series": ["Exchange of hydroxide, oxide or water for HSO₃⁻, and a proton, to give M(V) with 1 × sulfite, at a net charge of 0", "Exchange of hydroxide, oxide or water for L, with a charge of −1, and a proton, to give Ta(V) with 1 × L, at a net charge of 0", "Exchange of hydroxide, oxide or water for HSO₃⁻, and a proton, to give Ta(V) with n × sulfite, at a net charge of 0", "Exchange of hydroxide, oxide or water for HSO₃⁻, and a proton, to give Ta(V) with 1 × sulfite, at a net charge of q"], "method": {"solvent": "There are two models of the water, both inside a continuum. The fuller one gives each solute 12 explicit outer waters, beyond any that are bound to its centre. The other has no outer waters. The continuum has no hydrogen bonds, and hydrates small or highly charged ions too weakly, so without outer waters a reaction that neutralises charge is often too favourable by many powers of ten.", "structures": "The learned potential OrbMol-v2, with a cheap continuum and corrections from DFT, searched the number of bound waters, the donors, the protons' places, the shape and the conformation. The lowest forms were then relaxed in B3LYP-D4 by PySCF, in C-PCM water with SMD's radii, with def2-SVP on H to F, def2-TZVP on heavier atoms (less the main groups' f functions), and diffuse functions on N, chalcogens and halogens. They were ranked by their free energy in ωB97M-V, the main method, less 8 kJ/mol for each bound water, which is our estimate of its gain from outer waters. The lowest was given outer waters, as were any close second and any likely form with one or two more bound waters, which may last only among outer ones. The lowest of those was then taken, by that method and the potential's vibrations, or by DFT's own where those were in doubt. It's used in every method. The model with no outer waters uses the form from which that cluster was begun, which needn't be its own lowest. Except under its clusters, a species is described below as it is with no outer waters.", "outer_waters": "The learned potential searched about 250 arrangements of the outer waters on that form, and B3LYP-D4 relaxed the whole of the likeliest cluster in which the solute keeps its protons and ligands. Its vibrations are from one-sided differences of DFT's forces, less the potential's estimate of their anharmonic error. A solute X has the chemical potential of X(H₂O)₁₂, less that of (H₂O)₁₂ at a twelfth of the liquid's concentration. One minimum so stands for the liquid's many arrangements. Bound waters may come off as it relaxes, which leaves more than 12 outer ones, and those further ones are subtracted at water's own chemical potential. The solute's conformation isn't searched again among the waters, so it may keep an inner hydrogen bond that they would really open. A free ligand, or an ion with only water's ligands, usually has the mean of two or three independent searches. Any CCSD(T) value with outer waters is ωB97M-V's, plus what CCSD(T) changes in the reaction without them, in which each proton is for this counted as H₃O⁺ less H₂O. There is none if a species has another form among the waters.", "free_energies": "All methods share the terms for nuclear motion: a rigid rotor with B3LYP-D4's unscaled harmonic vibrations, from differences of its forces, with Grimme's free-rotor entropy for modes under about 100 cm⁻¹. Small imaginary wavenumbers, which waters' nearly free turns often give, count as real. The terms include the spin's multiplicity and the symmetry number, which for a complex and its clusters is that of its donors on the nearest ideal polyhedron, halved if it's chiral and its ligand isn't. A linear complex has the whole molecule's, if that is larger. Other forms, conformers and orbital degeneracy aren't counted. Solutes are at 1 mol/L, and water is the pure liquid.", "stand_ins": "So it searched again, with a closed-shell element standing in for the centre, for the outer waters of [TaO(OH)₃(H₂O)₂], and for the outer waters of [Ta(SO₃)(OH)₃(H₂O)]. DFT relaxed both results with the real element, and the second was taken if it was clearly lower or a new form.", "energies": "Final energies are single points by PySCF, in the def2-TZVPD basis with density fitting, in SMD's continuum of water at 25 °C, with SMD18's radii for Br and I and at least 2 Å for each metal. Elements past Kr have def2's scalar-relativistic core potentials, and there is no other relativity, no spin–orbit coupling and no counterpoise correction. The second continuum is C-PCM, with 1.2 times the van der Waals radii (1.32 Å for H, and at least 2.4 Å for metals) and no surface tensions. The values in a vacuum are on the same structures. There most ions with two or more negative charges don't bind their last electrons, which only the basis holds in. CCSD(T) is a composite estimate of its basis limit in a vacuum, with ωB97M-V's solvation energy added: Hartree–Fock in quadruple zeta, MP2's correlation extrapolated from triple and quadruple zeta (both by PySCF), and Psi4's DLPNO-CCSD(T) less its local MP2 in triple zeta, with its normal cut-offs, but for a tight one on pairs and looser ones on triples. The bases are jun-cc-pV(n+d)Z for H, B to F and Al to Cl, cc-pwCVnZ for the d block, and aug-cc-pwCVnZ less its highest diffuse shell for the heavier p block, with core potentials from Cu on. The d block's outer cores and the heavier p block's d shells are correlated, and other cores are frozen. On 14 small reactions of ours, the local approximation was 0.014 eV (0.6% of their mean size) from canonical CCSD(T) on average, and at most 0.04 eV (3%), and bound every complex a little too weakly. The local approximation can err more for a metal's oxo ions than for other species. On seven such reactions it was within 0.04 eV of canonical CCSD(T) for four, and off by 1.0, 2.2 and 2.3 powers of ten for the rest, the last being for HMnO₄'s pKa with no outer waters, which it puts at −2.0 against the canonical −4.3 (about 50% off).", "water": "With outer waters, a water molecule's chemical potential is the step from (H₂O)₁₂ to (H₂O)₁₃, by the means of about 16 searches of each. Without them, it's that of one molecule in the continuum, at 55.34 mol/L.", "protons": "With outer waters, the proton's chemical potential is calculated, as the step from (H₂O)₁₂ to H⁺(H₂O)₁₂. Without them it isn't calculated: its hydration free energy is −1112.5 kJ/mol, which Tissandier and colleagues derived from measurements (as given by Kelly, Cramer and Truhlar, J. Phys. Chem. B 111, 408).", "properties": "Charges, spins and Wiberg's bond orders are of ωB97M-V's orbitals in SMD, in intrinsic atomic orbitals that are built on the free atoms' Hartree–Fock orbitals. The frontier levels are that calculation's too, where the lowest empty one is often a diffuse state, and the dipole is about the centre of mass.", "tests": "Of 464 species that were searched again with twice the starts, 13 came out over 14 kJ/mol lower with outer waters, which is 2.5 powers of ten in a constant, and 13 as much higher. The largest fall was 25 kJ/mol. Of 925 searches of outer waters on ions that had several, 1 ended over 25 kJ/mol above their middle one, or the lower of two. Such a stray is left out, but wouldn't be noticed in a complex with a ligand, which nearly always has only one. In 189 reactions with no outer waters, ωB97M-V/def2-QZVPPD was 2.9 kJ/mol from the main method on average (4.2% of their free energies' mean size). In 189 reactions with no outer waters, ωB97M-V by Psi4 was 0.9 kJ/mol from the main method on average (1.3% of their free energies' mean size).", "runs": "The runs below include those on rival forms, whose warnings needn't apply to the forms that are used."}, "results": [{"model": "with 12 outer waters", "equation": "[TaO(OH)₃(H₂O)₂] + HSO₃⁻ + H⁺ ⇌ [Ta(SO₃)(OH)₃(H₂O)] + 2 H₂O", "known_error": "We found too few measured constants of this sort to check it. As a rough guide, this is the check of our binding constants. Against 553 binding constants that were measured, or follow from measured constants, ωB97M-V's values with 12 outer waters were 2.5 powers of ten off on average (50% of their mean size), with a mean error of +1.8.", "scatter": "Independent searches of one solute's outer waters scatter by about 6 kJ/mol, which here is a standard deviation of about 1.4 in the value.", "log₁₀ K of exchange": {"ωB97M-V": 5.7, "PBE0-D3(BJ)": 6.6, "r²SCAN-D4": 4.8, "CCSD(T)": 3.7}, "agreement": "The 4 methods agree in sign, and span 2.9, or 51% of ωB97M-V's value. They share the structures and the model of the water, whose errors aren't in that spread."}, {"model": "with no outer waters", "equation": "[TaO(OH)₃(H₂O)₂] + HSO₃⁻ + H⁺ ⇌ [Ta(SO₃)(OH)₃(H₂O)] + 2 H₂O", "known_error": "We found too few measured constants of this sort to check it. As a rough guide, this is the check of our binding constants. Against 553 binding constants that were measured, or follow from measured constants, ωB97M-V's values with no outer waters were 9.3 powers of ten off on average (185% of their mean size), with a mean error of +9.3.", "log₁₀ K of exchange": {"ωB97M-V": 8.2, "PBE0-D3(BJ)": 10.6, "r²SCAN-D4": 8.9, "LC-ωPBE-D3(BJ)": 11.9, "CCSD(T)": 7.8}, "agreement": "The 5 methods agree in sign, and span 4.1, or 50% of ωB97M-V's value. They share the structures and the model of the water, whose errors aren't in that spread.", "in_another_continuum": {"ωB97M-V in C-PCM": 10.1}}], "free_energy's_parts_kJ_per_mol": {"ωB97M-V energy in a vacuum": -1494.1, "ωB97M-V SMD solvation": 301.4, "the protons' cited hydration": 1112.5, "B3LYP-D4 nuclear motion, with spin and symmetry": 33.5, "total with no outer waters": -46.7, "ωB97M-V change to the model with outer waters": 14.2, "total with 12 outer waters": -32.5}, "species": [{"species": "[TaO(OH)₃(H₂O)₂]", "spin": "singlet", "coordination_number": 6, "shape": "distorted octahedral", "opposite_each_other": ["H₂O and O", "H₂O and OH", "OH and OH"], "bonds_to_the_centre": [{"donor": "O", "B3LYP-D4_lengths_Å": [1.771], "ωB97M-V_bond_orders": [1.7]}, {"donor": "OH", "B3LYP-D4_lengths_Å": [1.96, 1.98, 1.981], "ωB97M-V_bond_orders": [0.83, 0.78, 0.77]}, {"donor": "H₂O", "B3LYP-D4_lengths_Å": [2.268, 2.445], "ωB97M-V_bond_orders": [0.3, 0.19]}], "ωB97M-V_charges_e": {"Ta": 1.89, "OH, on average": -0.46, "H₂O, on average": 0.16, "O": -0.81}, "most_positive_proton": {"on": "O", "ωB97M-V_charge_e": 0.441, "B3LYP-D4_bond_length_Å": 0.971}, "ωB97M-V_levels_eV": {"highest filled": -10.552, "lowest empty": 0.612}, "ωB97M-V_dipole_D": 18.75, "ωB97M-V_SMD_solvation_energy_kJ_per_mol": -246.6, "CCSD_T1_diagnostic": 0.0189, "B3LYP-D4_zero_point_energy_kJ_per_mol": 237.2, "symmetry_number": 1, "searched": {"relaxations by the learned potential": 264, "constitutions ranked by DFT": 14, "forms that DFT began to relax": 7}, "other_forms": [{"form": "[Ta(OH)₅(H₂O)]", "spin": "singlet", "shape": "octahedral", "donors": {"OH": 5, "H₂O": 1}, "free_energy_above_it_with_no_outer_waters_kJ_per_mol": {"ωB97M-V": -6.3, "PBE0-D3(BJ)": -4.6, "r²SCAN-D4": -7.1, "LC-ωPBE-D3(BJ)": -8.1}}, {"form": "[Ta(OH)₅]", "spin": "singlet", "shape": "trigonal bipyramidal", "donors": {"OH": 5}, "free_energy_above_it_with_no_outer_waters_kJ_per_mol": {"ωB97M-V": 4.1, "PBE0-D3(BJ)": -0.4, "r²SCAN-D4": 3.8, "LC-ωPBE-D3(BJ)": -0.5}}], "forms_compared_with_outer_waters": {"about": "Each is from its own search, and as DFT left it. Their free energies are by ωB97M-V and the learned potential's vibrations, and are unsure by about 10 kJ/mol. ", "forms": [{"form": "[TaO(OH)₃(H₂O)₂]", "spin": "singlet", "shape": "octahedral", "donors": {"OH": 3, "H₂O": 2, "O": 1}, "free_energy_kJ_per_mol": 0}, {"form": "[Ta(OH)₅(H₂O)]", "spin": "singlet", "shape": "octahedral", "donors": {"OH": 5, "H₂O": 1}, "free_energy_kJ_per_mol": 1}]}, "its_clusters_with_outer_waters": [{"hydrogen_bonds_given_to_the_outer_waters": 6, "hydrogen_bonds_taken_from_them": 4, "ωB97M-V_charge_on_them_e": 0.1, "B3LYP-D4_bonds_to_the_centre_Å": {"O": [1.796], "OH": [1.96, 1.962, 2.007], "H₂O": [2.196, 2.381]}, "ωB97M-V_chemical_potential_less_that_with_no_outer_waters_kJ_per_mol": -24.8}, {"hydrogen_bonds_given_to_the_outer_waters": 7, "hydrogen_bonds_taken_from_them": 6, "ωB97M-V_charge_on_them_e": 0.1, "B3LYP-D4_bonds_to_the_centre_Å": {"O": [1.787], "OH": [1.928, 1.988, 2.009], "H₂O": [2.242, 2.423]}, "ωB97M-V_chemical_potential_less_that_with_no_outer_waters_kJ_per_mol": -14.5}]}, {"species": "HSO₃⁻", "spin": "singlet", "the_ligands'_movable_protons_are_on": {"O": 1}, "most_positive_proton": {"on": "O", "ωB97M-V_charge_e": 0.393, "B3LYP-D4_bond_length_Å": 0.974}, "ωB97M-V_most_negative_donor's_charge_e": -1.08, "ωB97M-V_levels_eV": {"highest filled": -8.952, "lowest empty": 1.241}, "ωB97M-V_dipole_D": 4.42, "ωB97M-V_SMD_solvation_energy_kJ_per_mol": -289.7, "CCSD_T1_diagnostic": 0.0192, "B3LYP-D4_zero_point_energy_kJ_per_mol": 53.7, "symmetry_number": 1, "searched": {"relaxations by the learned potential": 176, "constitutions ranked by DFT": 2, "forms that DFT began to relax": 3}, "other_forms": [{"form": "HSO₃⁻", "spin": "singlet", "the_ligands'_movable_protons_are_on": {"S": 1}, "free_energy_above_it_with_no_outer_waters_kJ_per_mol": {"ωB97M-V": 0.1, "PBE0-D3(BJ)": -12.4, "r²SCAN-D4": -10.5, "LC-ωPBE-D3(BJ)": -19.4}}], "forms_compared_with_outer_waters": {"about": "Each is from its own search, and as DFT left it. Their free energies are by ωB97M-V and the learned potential's vibrations, and are unsure by about 10 kJ/mol. ", "forms": [{"form": "HSO₃⁻", "spin": "singlet", "the_ligands'_movable_protons_are_on": {"O": 1}, "free_energy_kJ_per_mol": 0}, {"form": "HSO₃⁻", "spin": "singlet", "the_ligands'_movable_protons_are_on": {"S": 1}, "free_energy_kJ_per_mol": 15}]}, "its_clusters_with_outer_waters": [{"hydrogen_bonds_given_to_the_outer_waters": 1, "hydrogen_bonds_taken_from_them": 7, "ωB97M-V_charge_on_them_e": -0.31, "ωB97M-V_chemical_potential_less_that_with_no_outer_waters_kJ_per_mol": 1.4}, {"hydrogen_bonds_given_to_the_outer_waters": 1, "hydrogen_bonds_taken_from_them": 5, "ωB97M-V_charge_on_them_e": -0.25, "ωB97M-V_chemical_potential_less_that_with_no_outer_waters_kJ_per_mol": 1.4}, {"hydrogen_bonds_given_to_the_outer_waters": 1, "hydrogen_bonds_taken_from_them": 6, "ωB97M-V_charge_on_them_e": -0.27, "ωB97M-V_chemical_potential_less_that_with_no_outer_waters_kJ_per_mol": -0.4}]}, {"species": "[Ta(SO₃)(OH)₃(H₂O)]", "spin": "singlet", "coordination_number": 6, "shape": "distorted octahedral", "opposite_each_other": ["H₂O and OH", "O of SO₃ and OH", "O of SO₃ and OH"], "bonds_to_the_centre": [{"donor": "O of SO₃", "B3LYP-D4_lengths_Å": [2.052, 2.105], "ωB97M-V_bond_orders": [0.64, 0.54]}, {"donor": "OH", "B3LYP-D4_lengths_Å": [1.896, 1.902, 1.917], "ωB97M-V_bond_orders": [1.02, 0.99, 0.94]}, {"donor": "H₂O", "B3LYP-D4_lengths_Å": [2.296], "ωB97M-V_bond_orders": [0.28]}], "ωB97M-V_charges_e": {"Ta": 1.98, "SO₃": -1.15, "OH, on average": -0.34, "H₂O": 0.18}, "most_positive_proton": {"on": "O", "ωB97M-V_charge_e": 0.444, "B3LYP-D4_bond_length_Å": 0.972}, "ωB97M-V_levels_eV": {"highest filled": -9.893, "lowest empty": 0.697}, "ωB97M-V_dipole_D": 12.91, "ωB97M-V_SMD_solvation_energy_kJ_per_mol": -173.3, "CCSD_T1_diagnostic": 0.0197, "B3LYP-D4_zero_point_energy_kJ_per_mol": 194.0, "symmetry_number": 1, "searched": {"relaxations by the learned potential": 220, "constitutions ranked by DFT": 32, "forms that DFT began to relax": 9}, "other_forms": [{"form": "[Ta(HSO₃)(OH)₄(H₂O)]", "spin": "singlet", "shape": "octahedral", "donors": {"O of HSO₃": 1, "OH": 4, "H₂O": 1}, "the_ligands'_movable_protons_are_on": {"O": 1}, "free_energy_above_it_with_no_outer_waters_kJ_per_mol": {"ωB97M-V": 19.0, "PBE0-D3(BJ)": 17.8, "r²SCAN-D4": 14.7, "LC-ωPBE-D3(BJ)": 19.9}}, {"form": "[Ta(SO₃)(OH)₃(H₂O)₂]", "spin": "singlet", "shape": "octahedral", "donors": {"O of SO₃": 1, "OH": 3, "H₂O": 2}, "free_energy_above_it_with_no_outer_waters_kJ_per_mol": {"ωB97M-V": 21.8, "PBE0-D3(BJ)": 17.7, "r²SCAN-D4": 13.3, "LC-ωPBE-D3(BJ)": 23.5}}], "B3LYP-D4_harmonic_wavenumbers_cm⁻¹": "51 79 107 128 149 163 178 184 206 222 241 256 288 305 312 326 389 419 446 466 482 544 635 637 647 670 696 727 806 1132 1592 3734 3790 3805 3810 3810", "B3LYP-D4_atoms_Å": "Ta 0.000 0.000 0.000; O 0.805 0.810 -1.768; S 0.057 -0.099 -2.853; O -0.813 -0.835 -1.688; O -0.867 0.757 -3.609; O 1.458 0.767 0.950; O 1.547 -1.634 -0.455; O -1.293 1.335 0.375; O -0.739 -1.345 1.148; H 2.397 0.880 0.736; H 1.214 -2.531 -0.622; H 2.268 -1.727 0.191; H -2.247 1.319 0.197; H -0.510 -2.285 1.210", "forms_compared_with_outer_waters": {"about": "Each is from its own search, and as DFT left it. Their free energies are by ωB97M-V and the learned potential's vibrations, and are unsure by about 10 kJ/mol. ", "forms": [{"form": "[Ta(SO₃)(OH)₃(H₂O)]", "spin": "singlet", "shape": "octahedral", "donors": {"O of SO₃": 2, "OH": 3, "H₂O": 1}, "free_energy_kJ_per_mol": 0}, {"form": "[Ta(HSO₃)(OH)₄(H₂O)]", "spin": "singlet", "shape": "octahedral", "donors": {"O of HSO₃": 1, "OH": 4, "H₂O": 1}, "the_ligands'_movable_protons_are_on": {"O": 1}, "free_energy_kJ_per_mol": 24}]}, "its_clusters_with_outer_waters": [{"hydrogen_bonds_given_to_the_outer_waters": 5, "hydrogen_bonds_taken_from_them": 5, "ωB97M-V_charge_on_them_e": 0.26, "B3LYP-D4_bonds_to_the_centre_Å": {"O of SO₃": [2.092, 2.143], "OH": [1.887, 1.888, 1.911], "H₂O": [2.254]}, "ωB97M-V_chemical_potential_less_that_with_no_outer_waters_kJ_per_mol": -15.6}], "the_first_cluster's_B3LYP-D4_atoms_Å": "Ta 0.000 0.000 0.000; O 0.797 0.970 -1.737; S -0.066 0.267 -2.883; O -0.932 -0.558 -1.788; O -0.958 1.280 -3.468; O 1.467 0.653 0.992; O 1.408 -1.645 -0.623; O -1.259 1.335 0.439; O -0.807 -1.387 1.039; H 2.448 0.846 0.801; H 0.986 -2.464 -1.008; H 1.972 -1.962 0.151; H -2.248 1.321 0.256; H -0.593 -2.369 1.115; O -0.408 -3.983 1.141; H -0.184 -4.117 0.194; H 0.392 -4.291 1.630; O 0.234 -3.869 -1.547; H 0.703 -4.494 -2.120; H -0.620 -3.646 -2.001; O -3.583 -1.532 0.650; H -3.719 -2.152 -0.083; H -2.608 -1.515 0.787; O 2.935 -2.434 1.387; H 2.694 -1.846 2.146; H 3.826 -2.141 1.084; O 3.763 -1.337 -2.184; H 3.816 -1.983 -2.904; H 2.883 -1.471 -1.766; O 3.957 1.164 0.481; H 4.461 0.320 0.497; H 3.888 1.378 -0.482; O 2.084 -0.713 3.350; H 1.312 -1.072 3.813; H 1.714 -0.137 2.646; O 3.501 1.457 -2.225; H 3.728 0.517 -2.392; H 2.528 1.420 -2.100; O -3.850 1.102 -0.001; H -3.870 0.125 0.163; H -4.056 1.209 -0.942; O 5.144 -1.360 0.186; H 4.827 -1.444 -0.746; H 6.080 -1.608 0.183; O 1.939 -4.762 2.388; H 2.308 -5.558 1.977; H 2.451 -4.009 2.006; O -2.072 -2.925 -2.584; H -1.814 -2.026 -2.276; H -2.857 -3.162 -2.067"}], "run_times": ["a search by a learned potential (OrbMol-v2, with a cheap continuum), with single points by B3LYP-D4 in C-PCM water in PySCF, 3 runs (3 to 14 atoms): 18 to 81 s each on 8 vCPUs (AMD EPYC, Intel Xeon).", "relaxation of the likeliest forms by B3LYP-D4 in C-PCM water, in PySCF, 2 runs (14 to 17 atoms): 387 to 706 s each on 8 vCPUs (AMD EPYC).", "a search by a learned potential (OrbMol-v2, with a cheap continuum), with single points and forces by B3LYP-D4 in C-PCM water in PySCF (20 atoms): 181 s on 8 vCPUs (AMD EPYC).", "relaxation of the likeliest forms by B3LYP-D4 in C-PCM water, in PySCF, 3 runs (3 to 11 atoms): 17 to 62 s each on 4 vCPUs (AMD EPYC, Intel Xeon).", "vibrations by B3LYP-D4 in C-PCM water, in PySCF, 4 runs (3 to 11 atoms): 5 to 230 s each on 4 vCPUs (AMD EPYC, Intel Xeon).", "def2-TZVPD single points in PySCF, in four functionals in SMD water, and in ωB97M-V also in C-PCM and a vacuum, 13 runs (3 to 17 atoms): 11 to 570 s each on 4 vCPUs (AMD EPYC, Intel Xeon).", "vibrations by B3LYP-D4 in C-PCM water, in PySCF, 5 runs (14 to 17 atoms): 143 to 399 s each on 16 vCPUs (AMD EPYC).", "a search for forms with more bound waters by a learned potential (OrbMol-v2, with a cheap continuum), with single points by B3LYP-D4 in C-PCM water in PySCF, 2 runs (17 to 20 atoms): 41 to 78 s each on 8 vCPUs (AMD EPYC).", "a search of outer waters by a learned potential (OrbMol-v2, with a cheap continuum), 12 runs (41 to 53 atoms): 324 to 1,135 s each on 32 vCPUs (AMD EPYC, Intel Xeon).", "relaxation with outer waters by B3LYP-D4 in C-PCM water, in PySCF, 18 runs (41 to 53 atoms): 305 to 1,409 s each on 16 vCPUs (AMD EPYC, Intel Xeon).", "a search of outer waters by a learned potential (OrbMol-v2, with a cheap continuum), with a closed-shell stand-in for the centre, 6 runs (50 to 53 atoms): 758 to 1,282 s each on 32 vCPUs (AMD EPYC, Intel Xeon).", "def2-TZVPD single points in PySCF, in three functionals in SMD water, 5 runs (50 atoms): 920 to 1,177 s each on 16 vCPUs (AMD EPYC).", "vibrations with outer waters by B3LYP-D4 in C-PCM water, in PySCF, 9 runs (41 to 50 atoms): 1,179 to 2,136 s each on 32 vCPUs (AMD EPYC, Intel Xeon).", "def2-TZVPD single points in PySCF, in three functionals in SMD water, 6 runs (41 atoms): 715 to 1,202 s each on 8 vCPUs (AMD EPYC, Intel Xeon).", "a search by a learned potential (OrbMol-v2, with a cheap continuum), with single points and forces by B3LYP-D4 in C-PCM water in PySCF (20 atoms): 463 s on 16 vCPUs (AMD EPYC).", "def2-TZVPD single points in PySCF, in three functionals in SMD water (53 atoms): 817 s on 32 vCPUs (AMD EPYC)."]}